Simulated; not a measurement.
{"formula": "Rb3NaCe2Se6", "space_group": "C2/m", "property": "electric field gradients and quadrupole couplings", "method": {"name": "r²SCAN+rVV10", "program": "dft", "known_error": "In our tests on 74 crystals, 83 quadrupole couplings of various elements lay typically 10% from the measured ones, and within 25% four times in five, though small ones can be far off."}, "notes": ["The gradients are for atoms at rest. Vzz is the tensor's principal value of largest size. A coupling is the size of eQVzz/h, for the isotope's tabulated quadrupole moment Q (Stone, IAEA, INDC(NDS)-0833, 2021). A site's number counts its element's sites in the structure's order.", "Spin–orbit coupling is left out, which can move the gradients at and beside Ce. In our tests it moved some heavy elements' by next to nothing, and Bi's in Bi₂Se₃ by over half.", "The remaining notes are on the crystal's structure and ground state.", "r²SCAN leaves the 4f electron of trivalent Ce at the Fermi level, which can make an insulator a metal. A partly filled 4f shell has several states in r²SCAN, and a calculation can end in one that is up to 0.1 eV per atom above the lowest.", "The gap in r²SCAN+rVV10 is typically 20 to 30% too narrow, by our tests."], "caution": "The crystal's structure or ground state is in some doubt; see the notes after the results.", "values": {"sites": {"Rb1": {"Vzz_1e21_V_per_m2": -5.76, "asymmetry": 0.14, "isotope": "87Rb", "quadrupole_coupling_size_MHz": 18.6, "highest_NQR_line_MHz": 9.32}, "Rb2": {"Vzz_1e21_V_per_m2": -5.17, "asymmetry": 0.02, "isotope": "87Rb", "quadrupole_coupling_size_MHz": 16.7, "highest_NQR_line_MHz": 8.35}, "Na": {"Vzz_1e21_V_per_m2": 0.32, "asymmetry": 0.35, "Vzz_axis": "at 66° to its shortest bond (to Se)", "isotope": "23Na", "quadrupole_coupling_size_MHz": 0.806, "highest_NQR_line_MHz": 0.412}, "Ce": {"Vzz_1e21_V_per_m2": 3.83, "asymmetry": 0.1}, "Se1": {"Vzz_1e21_V_per_m2": -1.07, "asymmetry": 0.04}, "Se2": {"Vzz_1e21_V_per_m2": -0.89, "asymmetry": 0.44}}}, "structure": {"cell": {"a": 7.465, "b": 12.918, "c": 8.202, "beta": 107.47}, "sites": [["Rb", "2a", 0, 0, 0], ["Rb", "4g", 0, 0.343, 0], ["Na", "2d", 0, 0.5, 0.5], ["Ce", "4h", 0, 0.1675, 0.5], ["Se", "4i", 0.2114, 0, 0.6949], ["Se", "8j", 0.2448, 0.322, 0.7006]], "relaxed_in": "r²SCAN+rVV10", "starting_structure": "a calculated one from the Alexandria database"}, "ground_state": {"method": "r²SCAN+rVV10", "program": "dft", "energy_above_hull_meV_per_atom": 0, "magnetic_order": "none"}, "notes_on_the_results": {"notes": ["The remaining notes are on the crystal's structure and ground state.", "Its Ce comes out tetravalent, with no moment, which is doubtful in a compound without N, O, F or Cl: in our tests Ce was trivalent in all 30 such compounds that had a gap and a measured structure, though most of their formulas ask for that. So the real crystal, if it exists, may have moments on Ce, and then a narrower gap or none, whatever the method's usual error."]}, "run_times": {"this_property": ["r²SCAN+rVV10 single point with electric field gradients (12 atoms, 5×5×5 k-mesh): 38 s on 16 vCPUs (Intel Xeon)."]}}